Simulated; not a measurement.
{"formula": "LaFe2In", "space_group": "Pmma", "property": "plasma frequency and Fermi velocity", "method": {"name": "r²SCAN", "program": "The DFT code and BoltzTraP2 26.3.1", "known_error": "In our tests on 28 metals, its plasma frequencies missed the measured ones by 13% in the median and were mostly too high, most of all in the magnets Fe and FeSn, at 1.7 and 2.6 times the measured."}, "notes": ["BoltzTraP2 interpolated the bands from 540 irreducible k-points. The sums over the Fermi surface are at 300 K, without spin–orbit coupling. The plasma frequency is Drude's, unscreened. All electrons are taken to have one mean free path λ, which isn't calculated. Correlations that make electrons heavier are left out.", "These are the figures of the magnetic order that is given, and can change much with that order.", "The remaining notes are on the crystal's structure and ground state.", "r²SCAN puts the magnetic metals Cr, Fe and Co too low in energy beside many of their compounds, so one that has been made can seem unstable, most of all where that element is among its competing phases.", "r²SCAN can give a metal moments that are too large, or that the real one lacks, and can choose the wrong order."], "caution": "The crystal's structure or ground state is in some doubt; see the notes after the results.", "structure": {"cell": {"a": 5.319, "b": 4.079, "c": 7.645}, "sites": [["La", "2e", 0.25, 0, 0.3088], ["Fe", "2b", 0, 0.5, 0], ["Fe", "2e", 0.25, 0, 0.9283], ["In", "2f", 0.25, 0.5, 0.6804]], "relaxed_in": "r²SCAN", "starting_structure": "a calculated one from the Alexandria database"}, "values": {"plasma_frequency_eV": 3.14, "rms_fermi_velocity_1e5_m_per_s": 3.17, "resistivity_times_mean_free_path_1e-16_ohm_m2": 18.7, "lowest_plasma_frequency_eV": 2.75, "highest_plasma_frequency_eV": 3.37, "resistivity_times_mean_free_path_along_best_axis_1e-16_ohm_m2": 16.3, "resistivity_times_mean_free_path_along_worst_axis_1e-16_ohm_m2": 22.6, "spin_polarisation_of_current_percent": 53}, "ground_state": {"method": "r²SCAN", "program": "dft", "energy_above_hull_meV_per_atom": 159, "magnetic_order": "ferromagnetic", "kind_of_order_is_decided_in_this_method": false}, "notes_on_the_results": {"notes": ["The plasma frequency is 3.37 eV along b, 3.27 along a and 2.75 along c, with a root mean square of 3.14.", "The resistivity times λ is 16.3 × 10⁻¹⁶ Ω m² along a, 18.2 along b and 22.6 along c, with a harmonic mean of 18.7.", "The mean plasma frequency is 2.75 eV for the majority spin and 1.53 eV for the minority spin, which add in squares. In these sums the two spins have 0.29 and 0.49 states per eV and atom, with root-mean-square velocities of 4.55 and 1.94 × 10⁵ m/s. With one relaxation time, the current's spin polarisation is 53%, in favour of the majority spin.", "The remaining notes are on the crystal's structure and ground state.", "The magnetic order is undecided, since the lowest states are too close to rank with confidence."]}, "run_times": {"this_property": ["r²SCAN single point with band energies, 5 runs (8 atoms, 560 k-points, spin-polarised): from 16 s (bands at 90 k-points) to 35 s (bands at 540 k-points) on 16 vCPUs (AMD EPYC), summing to 2.3 min.", "BoltzTraP2, band interpolation and Boltzmann transport, 3 runs (8 atoms): from 5 s (13 bands, 90 irreducible k-points) to 8 s (14 bands, 540 irreducible k-points) on 4 vCPUs (AMD EPYC), summing to 19 s.", "Together these used 38 vCPU-minutes."]}}